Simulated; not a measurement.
{"fragment": "CH2NC", "formula": "C2H2N", "face": "IrAl(110)", "about": "Part of a network of reactions for the thermal atomic layer deposition of IrAl on itself. The slab was cut from the crystal at rev-vdW-DF2's lattice (a = 3.006 Å), and is 6.5 Å thick, with its lowest 50% of atoms held and Al and Ir outermost. In rev-vdW-DF2 it had the lowest surface energy, by only 1 to 3%, of 8 endings of 5 low-index faces that aren't polar, each in its smallest cell, at chemical potentials midway between those of the film's equilibria with its two neighbouring solids. In rev-vdW-DF2's tests of this slab with Cl, CO and an adatom, a finer k-mesh than the energies' moved an energy of adsorption by up to 0.04 eV (2.2%), a wider cell (where the site was the same) by 0.02 eV (1.0%), and more held layers by 0.08 eV (4.1%), where the percentages are of those energies' mean size.", "method": "Plane-wave PAW DFT. rev-vdW-DF2 made the structures and vibrations, from starts that learned potentials proposed, and r²SCAN+rVV10, optB88-vdW and RPBE are single points on those structures. optB88-vdW is close kin to rev-vdW-DF2, so their agreement shows little, and RPBE has no dispersion, so it binds large fragments too weakly. A star marks what is adsorbed. Each fragment is alone in its cell on a clean face, where a film that grows is crowded and rough. Energies are electronic, with no zero-point energy unless they say so. The slab is Al32Ir32, with its lowest 32 atoms held, in a cell of 1.02 nm² by 22.5 Å, with a dipole correction. Its k-mesh is 2×2 shifted for structures and 3×3 for energies, which are extrapolated from a Gaussian smearing of 0.2 eV. Each energy had a search for lower electronic states. rev-vdW-DF2's also tested for a magnet, and the other methods have spin only where it found one. Free molecules and solids were relaxed in rev-vdW-DF2 too, in cells and meshes of their own, and each method has one cutoff for them and the slab. Atoms count as bonded within 1.22 times the sum of their covalent radii plus 0.1 Å, and hollows of different stacking aren't told apart. Wavenumbers are with the slab held still, so by the reduced mass the stretch of a bond to one of its atoms is too low, by up to about half where that atom is much the lighter.", "search": "The learned potential PET-MAD relaxed 112 starts, which were made by docking it at random sites. It then tried 64 changes to the lowest. Another learned potential relaxed 144 more starts. DFT relaxed 3 of the proposed structures.", "known_errors": ["Against 9 binding energies of H, O and small molecules on Ru, Rh and Ir, derived from measurements, the mean absolute error was 0.33 eV (29% of the mean size) in rev-vdW-DF2, 0.49 (43%) in r²SCAN+rVV10, 0.33 (29%) in optB88-vdW and 0.29 (25%) in RPBE. In rev-vdW-DF2, all of them were too strong. RPBE's error is mostly that of NH₃ and two alkanes, which it binds too weakly or not at all. In rev-vdW-DF2, 7 differences between them of over 0.2 eV (0.61 on average) were 25% off, and 100% had the right sign. So rev-vdW-DF2 missed our pass mark (0.2 eV and 25%, with differences under 50% off and 85% right in sign). Trends between faces are barely tested. No measured case had a halogen, a precursor or a large ligand, or was on Mo or a compound.", "A random 75 early fragments were searched again, about three times as hard and from another seed. In rev-vdW-DF2 that found a state over 0.1 eV lower (3% of a mean formation energy) in 6 of them, by at most 0.8 eV. The larger ones among them had had about 50 to 65 starts on PET-MAD, where later ones have 112."], "first_starts_that_became_something_else_on_PET-MAD": {"cyclo[CCH2N]*": 1}, "formation_energy_eV": {"reaction": "2 CH4(g) + NH3(g) → CH2NC* + 4.5 H2(g)", "rev-vdW-DF2": 3.05, "r²SCAN+rVV10": 3.33, "optB88-vdW": 3.05, "RPBE": 3.96, "range": "0.91 eV, 27% of their mean size (0.28 eV without RPBE)", "signs": "agree"}, "in_rev-vdW-DF2": {"bonded": "C to 2 Al and 1 Ir; C to 1 Ir", "bonds_to_the_slab_Å": {"C1–Ir(s)": [1.92], "C1–Al(s)": [2.54, 2.54], "C3–Ir(s)": [2.19]}, "own_bonds_Å": {"C1–N2": 1.21, "N2–C3": 1.46, "C3–H4": 1.1, "C3–H5": 1.1}, "bader_charge_e": -0.52, "bader_charges_e": {"C1": 0.53, "N2": -1.34, "C3": 0.19, "H4": 0.05, "H5": 0.05}, "work_function_eV": {"clean": 5.22, "with_it": 4.97}, "d_band_centre_of_the_bonded_atoms_when_clean_eV": -1.69, "largest_move_of_a_slab_atom_Å": 0.21, "wavenumbers_cm-1": "94 169 213 384 392 439 469 673 842 1116 1162 1408 1897 2967 3014", "poses_and_their_eV_above_it_on_the_structures_mesh": [["C to 2 Al and 1 Ir; C to 1 Ir", 0.0], ["C to 1 Ir (×2)", 0.2], ["C to 1 Al and 2 Ir; N to 1 Al; C to 1 Ir", 0.41]], "structure_Å": "C1 0.00 0.00 1.47; N2 -0.82 0.58 2.14; C3 -2.00 1.42 1.98; H4 -2.83 0.92 2.49; H5 -1.80 2.37 2.49; Al(s) -1.80 -0.71 -0.18; Al(s) 0.07 1.93 -0.18; Ir(s) 0.91 -0.64 -0.10; Ir(s) -2.57 1.82 -0.10"}, "run_times": ["a search for a fragment's poses with the learned potential PET-MAD (69 atoms): 262 s on 16 vCPUs (AMD EPYC).", "relaxations with a learned potential, and not DFT (69 atoms): 17 s on one shared H100.", "rev-vdW-DF2 relaxation of a slab, 4 runs (64 to 69 atoms): 18 to 83 s each on 16 vCPUs (AMD EPYC).", "rev-vdW-DF2 single point on a slab, with a search for lower electronic states, 3 runs (64 to 69 atoms): 18 to 173 s each on 16 vCPUs (AMD EPYC).", "r²SCAN+rVV10 single point on a slab, with a search for lower electronic states, 2 runs (64 to 69 atoms): 67 to 113 s each on 16 vCPUs (AMD EPYC).", "optB88-vdW single point on a slab, with a search for lower electronic states, 2 runs (64 to 69 atoms): 24 to 344 s each on 16 vCPUs (AMD EPYC, Intel Xeon).", "RPBE single point on a slab, with a search for lower electronic states, 2 runs (64 to 69 atoms): 18 to 79 s each on 16 vCPUs (AMD EPYC).", "rev-vdW-DF2 force constants of an adsorbate by finite differences in the DFT code (69 atoms): 811 s on 16 vCPUs (Intel Xeon)."]}